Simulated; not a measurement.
{"formula": "TlHgIBr2", "space_group": "P2_1/m", "property": "electric field gradients and quadrupole couplings", "method": {"name": "r²SCAN+rVV10", "program": "dft", "known_error": "These runs use's own PAW data, which differ from the ground state's."}, "notes": ["The gradients are for atoms at rest. Vzz is the tensor's principal value of largest size. A coupling is the size of eQVzz/h, for the isotope's tabulated quadrupole moment Q (Stone, IAEA, INDC(NDS)-0833, 2021). A site's number counts its element's sites in the structure's order.", "Spin–orbit coupling is left out, which can move the gradients at and beside Tl, Hg and I. In our tests it moved some heavy elements' by next to nothing, and Bi's in Bi₂Se₃ by over half.", "We haven't compared a gradient at Tl and Hg with measurement, so the known error doesn't cover it.", "The remaining notes are on the crystal's structure and ground state.", "Without spin–orbit coupling, the gap in r²SCAN+rVV10 of a halide of Tl or Pb is typically about 10% too narrow.", "With spin–orbit coupling a gap in r²SCAN+rVV10 is usually too narrow, so it needn't be nearer the real one than the gap without."], "caution": "The crystal's structure or ground state is in some doubt; see the notes after the results.", "structure": {"cell": {"a": 8.242, "b": 6.081, "c": 7.156, "beta": 80.49}, "sites": [["Tl", "2e", 0.3779, 0.25, 0.2021], ["Hg", "2e", 0.0457, 0.25, 0.7027], ["I", "2e", 0.3722, 0.25, 0.7002], ["Br", "2e", 0.7577, 0.25, 0.9048], ["Br", "2e", 0.9836, 0.25, 0.333]], "relaxed_in": "r²SCAN+rVV10", "starting_structure": "a calculated one from the Alexandria database"}, "values": {"sites": {"Tl": {"Vzz_1e21_V_per_m2": -2.55, "asymmetry": 0.48}, "Hg": {"Vzz_1e21_V_per_m2": -29.1, "asymmetry": 0.64, "Vzz_axis": "at 20° to its shortest bond (to Br)", "isotope": "201Hg", "quadrupole_coupling_size_MHz": 272, "highest_NQR_line_MHz": 145}, "I": {"Vzz_1e21_V_per_m2": 59.1, "asymmetry": 0.24, "isotope": "127I", "quadrupole_coupling_size_MHz": 983, "highest_NQR_line_MHz": 292}, "Br1": {"Vzz_1e21_V_per_m2": 35.2, "asymmetry": 0.24, "isotope": "79Br", "quadrupole_coupling_size_MHz": 262, "highest_NQR_line_MHz": 132}, "Br2": {"Vzz_1e21_V_per_m2": -12.4, "asymmetry": 0.72, "isotope": "79Br", "quadrupole_coupling_size_MHz": 92.7, "highest_NQR_line_MHz": 50.2}}}, "ground_state": {"method": "r²SCAN+rVV10", "program": "dft", "energy_above_hull_meV_per_atom": 35, "magnetic_order": "none"}, "notes_on_the_results": {"notes": ["The remaining notes are on the crystal's structure and ground state.", "The crystal's relaxation moved far from the starting structure.", "The crystal's strongest bonds, judged by their lengths, formed layers before its relaxation, and now form a three-dimensional network."]}, "run_times": {"this_property": ["r²SCAN+rVV10 single point with electric field gradients (10 atoms, 120 k-points): 45 s on 4 vCPUs (Intel Xeon)."]}}